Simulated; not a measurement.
{"formula": "ZnSe", "space_group": "F-43m", "property": "Seebeck coefficient against doping and temperature", "of": {"carriers": "electrons"}, "method": {"name": "Boltzmann equation at a constant relaxation time, on HSE06's bands with spin–orbit coupling, as our own script fitted them to its levels and r²SCAN's", "program": "The DFT code and BoltzTraP2 26.3.1", "known_error": "In our only tests with gaps over 1 eV in r²SCAN, on three oxides and TiCoSb, whose gaps reach 2.2 eV, it fell short of all 14 measured coefficients, typically by a third."}, "notes": ["BoltzTraP2 interpolated the bands from 87 k-points that symmetry leaves distinct, and misses further points near the edges by about 1 meV.", "Each mass is that of one parabolic band with as many electrons and the same conductivity or Seebeck coefficient.", "While one sign of carrier conducts, the coefficient depends on how the relaxation time changes with energy, and not on its length. The second set of values has scattering in proportion to the density of states, which in doped crystals missed measurements by more, nearly always falling short, and sometimes had the wrong sign.", "The highest power factor is sought among the dopings of 10¹⁷ to 10²¹ per cm³ that give the coefficient the carriers' own sign, and leave the Fermi level within 0.5 eV of the gap.", "Doping only moves the Fermi level in the static crystal's bands, which is crude at 10²¹ per cm³. Phonon drag and polarons are left out, and whether the crystal can be so doped or so heated isn't calculated.", "The remaining notes are on the crystal's structure and ground state.", "The gap in r²SCAN is typically 20 to 30% too narrow, by our tests."], "caution": "Some of these results are doubtful; see the notes after them.", "structure": {"cell": {"a": 5.666}, "sites": [["Zn", "4a", 0, 0, 0], ["Se", "4c", 0.25, 0.25, 0.25]], "relaxed_in": "r²SCAN", "starting_structure": "a measured one from the Crystallography Open Database"}, "values": {"net_doping_per_cm3": [1e+18, 1e+19, 1e+20, 1e+21], "seebeck_coefficient_microvolt_per_K": {"300 K": [-240, -85, -22, null], "600 K": [-329, -150, -44, null], "900 K": [-384, -197, -66, null]}, "seebeck_coefficient_with_scattering_by_density_of_states_microvolt_per_K": {"300 K": [-192, -53, -7, null], "600 K": [-276, -104, -14, null], "900 K": [-327, -143, -24, null]}, "conductivity_over_relaxation_time_1e18_per_ohm_m_s": {"300 K": [0.2, 1.9, 14, null], "600 K": [0.19, 1.8, 14, null], "900 K": [0.18, 1.7, 13, null]}, "fermi_level_above_the_conduction_band_bottom_eV": {"300 K": [0.0, 0.11, 0.47, null], "600 K": [-0.06, 0.09, 0.46, null], "900 K": [-0.15, 0.06, 0.45, null]}, "conductivity_mass_in_electron_masses": {"300 K": [0.14, 0.15, 0.2, null], "600 K": [0.15, 0.16, 0.21, null], "900 K": [0.16, 0.17, 0.21, null]}, "seebeck_mass_in_electron_masses": {"300 K": [0.13, 0.14, 0.16, null], "600 K": [0.14, 0.14, 0.16, null], "900 K": [0.14, 0.14, 0.16, null]}, "highest_power_factor_over_relaxation_time_1e10_W_per_m_K2_s": {"300 K": 1.5, "600 K": 4.0, "900 K": 7.2}, "doping_at_that_power_factor_per_cm3": {"300 K": 4e+18, "600 K": 1e+19, "900 K": 2e+19}, "seebeck_coefficient_at_that_power_factor_microvolt_per_K": {"300 K": -130, "600 K": -135, "900 K": -136}, "gap_of_these_bands_eV": 2.28}, "ground_state": {"method": "r²SCAN", "program": "dft", "energy_above_hull_meV_per_atom": 0, "magnetic_order": "none"}, "notes_on_the_results": {"notes": ["The bands are r²SCAN's, corrected by a fit to HSE06's own levels at 58 k-points. Near the edges the fit misses a point that is left out of it by about 1 meV, on average.", "The bands have a gap of 2.28 eV, against a gap of 1.74 eV in r²SCAN with spin–orbit coupling.", "Within 0.3 eV of their bottom, the conduction bands have minima at Γ (one valley).", "A null Seebeck coefficient at one doping is where the Fermi level would lie over 0.5 eV beyond the gap, which wasn't calculated."]}, "run_times": {"this_property": ["r²SCAN+SOC single point with band energies, 5 runs (2 atoms, 6×6×6 k-mesh): from 4 s (bands at 7 k-points) to 8 s (bands at 26 k-points) on 4 vCPUs, summing to 33 s.", "Gaussian-process model of a hybrid's correction to the bands, 3 runs: 1 s each on 4 vCPUs (AMD EPYC), summing to 3 s.", "HSE06+SOC single point with band energies, 2 runs (2 atoms, 5×5×5 k-mesh, light settings): 1.8 min (bands at 20 k-points) and 2.9 min (bands at 28 k-points) on 16 vCPUs (AMD EPYC).", "BoltzTraP2, band interpolation and Boltzmann transport (2 atoms, 8 bands, 87 irreducible k-points): 18 s on 4 vCPUs (AMD EPYC).", "BoltzTraP2, band interpolation and search for valleys (2 atoms, 8 bands, 87 irreducible k-points): 27 s on 4 vCPUs (AMD EPYC).", "Together these used 80 vCPU-minutes."]}}